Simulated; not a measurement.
{"formula": "CsNaCeSe3", "space_group": "P2_1/m", "property": "spin–orbit splittings at the band edges", "method": {"name": "r²SCAN with spin–orbit coupling", "program": "dft", "known_error": "In our tests on 11 semiconductors with no atom heavier than tellurium, r²SCAN's split-off energies were typically 5% under the measured ones (in Carrier and Wei, arXiv:cond-mat/0403409), while its gaps are usually too narrow, and its spin splittings have had only one test against measurement (Sakano et al., arXiv:1205.3005)."}, "notes": ["The bands, and so the gap, were made self-consistent with spin–orbit coupling, with no atom moved.", "The crystal has an inversion, which with time reversal keeps every level twofold, so no band's spins are split.", "Coordinates of k are in the reciprocal axes of the conventional cell.", "The remaining notes are on the crystal's structure and ground state.", "r²SCAN leaves the 4f electron of trivalent Ce at the Fermi level, which can make an insulator a metal. A partly filled 4f shell has several states in r²SCAN, and a calculation can end in one that is up to 0.1 eV per atom above the lowest."], "caution": "The crystal's structure or ground state is in some doubt; see the notes after the results.", "structure": {"cell": {"a": 9.177, "b": 4.436, "c": 10.295, "beta": 107.66}, "sites": [["Cs", "2e", 0.2362, 0.25, 0.269], ["Na", "2e", 0.0709, 0.25, 0.6027], ["Ce", "2e", 0.6825, 0.25, 0.1444], ["Se", "2e", 0.1277, 0.25, 0.8835], ["Se", "2e", 0.5251, 0.25, 0.857], ["Se", "2e", 0.7609, 0.25, 0.4284]], "relaxed_in": "r²SCAN+rVV10", "starting_structure": "a calculated one from the Alexandria database"}, "values": {"r²SCAN_gap_without_the_coupling_eV": 1.09, "r²SCAN_gap_with_the_coupling_eV": 0.96, "valence_top_at": "Γ", "conduction_bottom_at": "near k = (0.33, 0.46, −0.58)", "valence_spin_splitting_meV": 0, "valence_spin_splitting_coefficient_α_eV_Å": 0, "conduction_spin_splitting_meV": 0, "conduction_spin_splitting_coefficient_α_eV_Å": 0}, "ground_state": {"method": "r²SCAN+rVV10", "program": "dft", "energy_above_hull_meV_per_atom": 90, "magnetic_order": "none"}, "notes_on_the_results": {"notes": ["Without the coupling, neither edge is a threefold level that lies clear of the other bands, so no split-off energy is given.", "The remaining notes are on the crystal's structure and ground state.", "At its size, the gap in r²SCAN+rVV10 is typically 20 to 40% too narrow, by our tests, and can be under half the real one.", "Its Ce comes out tetravalent, with no moment, which is doubtful in a compound without N, O, F or Cl: in our tests Ce was trivalent in all 30 such compounds that had a gap and a measured structure, though most of their formulas ask for that. So the real crystal, if it exists, may have moments on Ce, and then a narrower gap or none, whatever the method's usual error."]}, "run_times": {"this_property": ["r²SCAN single point, 2 runs (12 atoms): 16 s (30 k-points) and 36 s (100 k-points) on 4 vCPUs (Intel Xeon).", "r²SCAN single point with band energies (12 atoms, 30 k-points, bands at 68 k-points): 27 s on 16 vCPUs (Intel Xeon).", "r²SCAN single point with band energies (12 atoms, 30 k-points, bands at 5 k-points): 19 s on 4 vCPUs (Intel Xeon).", "r²SCAN+SOC single point with band energies (12 atoms, 30 k-points, with a search for the band edges over many further k-points): 23 s on 16 vCPUs (Intel Xeon).", "Together these used 18 vCPU-minutes."]}}